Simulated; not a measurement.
{"formula": "La2Mn2C2N", "space_group": "C2/m", "property": "electric field gradients and quadrupole couplings", "method": {"name": "r²SCAN", "program": "dft", "known_error": "In our tests on 74 crystals, none a known magnet or with a U, 83 quadrupole couplings lay typically 10% from the measured ones, but small ones can be far off, and in four salts with nearly degenerate d orbitals Fe's Mössbauer splittings were mostly 1.6 to 3 times too large."}, "notes": ["The gradients are for atoms at rest. Vzz is the tensor's principal value of largest size. A coupling is the size of eQVzz/h, for the isotope's tabulated quadrupole moment Q (Stone, IAEA, INDC(NDS)-0833, 2021).", "The gradients are those of the magnetic state, whose order, uneven filling of the orbitals or slight distortion can give a site a gradient or an asymmetry that the structure's symmetry forbids. Where it makes a site's atoms differ, the largest is given. An NQR line leaves out the hyperfine field of that order, which would split it.", "The remaining notes are on the crystal's structure and ground state.", "r²SCAN can give a metal moments that are too large, or that the real one lacks, and can choose the wrong order."], "caution": "Some of these results are doubtful; see the notes after them.", "structure": {"cell": {"a": 10.56, "b": 3.47, "c": 6.523, "beta": 121.95}, "sites": [["La", "4i", 0.4339, 0, 0.6707], ["Mn", "4i", 0.2002, 0, 0.081], ["C", "4i", 0.1958, 0, 0.7577], ["N", "2a", 0, 0, 0]], "relaxed_in": "r²SCAN", "starting_structure": "a calculated one from the Alexandria database"}, "values": {"sites": {"La": {"Vzz_1e21_V_per_m2": 11.3, "asymmetry": 0.77, "isotope": "139La", "quadrupole_coupling_size_MHz": 56.2, "highest_NQR_line_MHz": 11.3}, "Mn": {"Vzz_1e21_V_per_m2": -2.98, "asymmetry": 0.11, "Vzz_axis": "towards a neighbouring C", "isotope": "55Mn", "quadrupole_coupling_size_MHz": 23.8, "highest_NQR_line_MHz": 7.11}, "C": {"Vzz_1e21_V_per_m2": 1.07, "asymmetry": 0.01}, "N": {"Vzz_1e21_V_per_m2": 0.43, "asymmetry": 0.76, "isotope": "14N", "quadrupole_coupling_size_MHz": 0.211, "highest_NQR_line_MHz": 0.198}}}, "ground_state": {"method": "r²SCAN", "program": "dft", "energy_above_hull_meV_per_atom": 117, "magnetic_order": "antiferromagnetic"}, "notes_on_the_results": {"notes": ["By Löwdin's projections, Mn's d orbitals hold 5.59 electrons, and dxy + dx²−y² − (dxz + dyz)/2 − dz² is −0.19, with z along the axis of Vzz. These counts move charge from anions to cations, so they compare only between sites with like neighbours, and to about 0.03 electron. A positive imbalance makes Vzz more positive, but uneven p orbitals, which aren't counted, often outweigh it.", "At La, C and N, a coarser mesh of k-points may change the gradient by up to a quarter, or by 0.04 × 10²¹ V/m² where it is small."]}, "run_times": {"this_property": ["r²SCAN single point with electric field gradients, 2 runs (7 atoms, spin-polarised): 74 s (1,944 k-points) and 3.5 min (4,320 k-points) on 16 vCPUs.", "r²SCAN single point (7 atoms, 980 k-points, spin-polarised): 49 s on 16 vCPUs (Intel Xeon).", "Together these used 90 vCPU-minutes."]}}